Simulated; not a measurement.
{"formula": "SrLaZn2", "space_group": "P4/mmm", "property": "magnetic ground state among collinear orders", "method": {"name": "r²SCAN", "program": "dft", "known_error": "On metals with no moment on V to Ni or in an f shell in our tests, it told rightly whether a magnet has a net moment or is an antiferromagnet in 4 of 7, gave moments to 7 of 18 that have no magnetic order, and made weak magnets' moments several times too large. Its competing phases and elements may have used any of our builds. Put on one zero, their energies agreed within 0.13 meV per atom in nine of ten, but about one magnetic run in fifty ended in another state."}, "notes": ["The moments are spins alone, and a site's is that within a sphere whose radius is about 0.4 of its atom's shortest bond.", "The polarisation is averaged over about 0.1 eV."], "caution": "Some of these results are doubtful; see the notes after them.", "values": {"magnetic_order": "ferromagnetic", "kind_of_order_is_decided_in_this_method": false, "net_moment_μB_per_formula_unit": 0.28, "magnetisation_T": 0.029, "site_moments_μB": {"La": 0.11}, "spin_polarisation_at_fermi_level_percent": 3, "list_of_orders": [{"order": "parallel spins", "energy_meV_per_magnetic_atom": 0}, {"order": "no moments", "energy_meV_per_magnetic_atom": 11.6}]}, "structure": {"cell": {"a": 3.836, "c": 7.584}, "sites": [["Sr", "1a", 0, 0, 0], ["La", "1b", 0, 0, 0.5], ["Zn", "2h", 0.5, 0.5, 0.2738]], "relaxed_in": "r²SCAN", "starting_structure": "a calculated one from the Alexandria database"}, "ground_state": {"method": "r²SCAN", "program": "dft", "energy_above_hull_meV_per_atom": 45}, "notes_on_the_results": {"notes": ["By their coarse meshes of k-points, the list's energies can be several meV off.", "The magnetic order is undecided, since a rougher run with opposed spins, which are slight within the atomic spheres, ended near or below parallel spins and wasn't followed up. The values are for the lowest of the other states. DFT often gives a metal weak moments that the real one lacks, so this one's may not be real.", "No state is clearly lower than this one, of those found from six collinear starts. The list's distances and energies, per La, are from rougher runs with fewer k-points, on the structure relaxed from parallel spins. With the two compared states relaxed and with the full k-points, the best other state lies 13.1 meV per La higher. One rougher run, whose opposed spins are slight within the atomic spheres, ended 0.6 meV per La below parallel spins, and isn't counted among the other states. So parallel spins may lead by less or not at all."]}}